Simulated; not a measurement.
{"formula": "Cd2SeS", "space_group": "P3m1", "property": "surface energy and band edges", "of": {"face": "(1 1 -2 0)", "termination": "Cd2SeS, with Cd2SeS at 2.11 Å beneath it as cut"}, "method": {"name": "r²SCAN+rVV10 on a slab, with HSE06 for the band edges that are marked so", "program": "dft", "known_error": "In our tests on ten faces, ionisation energies were on average 0.4 eV off in HSE06 and 0.8 in r²SCAN, and up to 1.1 and 1.7 too low (MgO), and seven faces' affinities 0.3 and 0.4 eV off on average, and up to 0.9 and 1.2; the surface energy is untested."}, "notes": ["The cut breaks 4.0 Cd–S (2.56 Å) and 4.0 Cd–Se (2.62 Å) bonds per nm², for the two new faces together.", "The slab is bare and stoichiometric. A learned potential (PET-OMat) chose its cut and starting positions, from which r²SCAN+rVV10 relaxed it, with its middle held. A reconstruction may have been missed.", "The remaining notes are on the crystal's structure and ground state.", "The gap in r²SCAN+rVV10 is typically 20 to 30% too narrow, by our tests."], "values": {"surface_energy_J_per_m2": 0.47, "ionisation_energy_eV": 5.99, "electron_affinity_eV": 4.8, "ionisation_energy_hse06_eV": 6.3, "electron_affinity_hse06_eV": 4.56, "gap_at_face_eV": 1.19, "tensile_surface_stress_averaged_over_directions_N_per_m": 0.3, "outer_atoms_move_out_from_slab_middle_A": {"Cd": {"least": -0.57, "greatest": -0.41}, "Se": 0.34, "S": -0.01}}, "structure": {"cell": {"a": 4.227, "c": 6.896}, "sites": [["Cd", "1a", 0, 0, 0], ["Cd", "1b", "1/3", "2/3", 0.4787], ["Se", "1a", 0, 0, 0.6162], ["S", "1b", "1/3", "2/3", 0.111]], "relaxed_in": "r²SCAN+rVV10", "starting_structure": "a calculated one from the Materials Project", "slab": {"atoms": 40, "thickness_A": 21.1, "surface_cell": {"a": 6.9, "b": 7.32, "gamma": 90.0}}}, "ground_state": {"method": "r²SCAN+rVV10", "program": "dft", "energy_above_hull_meV_per_atom": 7, "magnetic_order": "none"}, "run_times": {"this_property": ["The learned potential PET-OMat, first guess at the structure, which DFT may not use (4 atoms): 5 s on 4 vCPUs (AMD EPYC).", "The learned potential PET-OMat, screening and relaxations of candidate slabs, 4 runs (at most 128 atoms): from 32 s (1 face) to 3.5 min (12 faces) on 16 vCPUs (AMD EPYC), summing to 6.5 min.", "r²SCAN+rVV10 relaxation in a fixed cell, 3 runs (cell with vacuum): from 35 s (24 atoms, 12 k-points, 8 steps) to 40 s (40 atoms, 9 k-points, 4 steps) on 16 vCPUs (AMD EPYC), summing to 1.9 min.", "r²SCAN+rVV10 relaxation in a fixed cell (16 atoms, 12 k-points, cell with vacuum, 4 steps): 21 s on 4 vCPUs (AMD EPYC 9R05).", "r²SCAN+rVV10 single point, 11 runs: from 19 s (24 atoms, 15 k-points, cell with vacuum) to 3.5 min (64 atoms, 42 k-points, cell with vacuum) on 16 vCPUs, summing to 15 min.", "r²SCAN+rVV10 single point, 8 runs: from 5 s (4 atoms, 105 k-points) to 90 s (4 atoms, 1,924 k-points) on 4 vCPUs, summing to 3.6 min.", "r²SCAN+rVV10 single point with band energies, 2 runs (cell with vacuum): 40 s (24 atoms, 15 k-points, bands at 26 k-points) and 67 s (40 atoms, 9 k-points, bands at 20 k-points) on 16 vCPUs (AMD EPYC).", "r²SCAN+rVV10 single point with band energies, 2 runs (4 atoms, bands at 1 k-point): 6 s (75 k-points) and 7 s (196 k-points) on 4 vCPUs (AMD EPYC).", "HSE06 single point (4 atoms, 196 k-points): 19 s on 16 vCPUs (Intel Xeon).", "HSE06 single point, 2 runs (cell with vacuum): 1.7 min (16 atoms, 6 k-points) and 7.4 min (28 atoms, 4 k-points) on 16 vCPUs (AMD EPYC).", "Together these used 9.5 vCPU-hours.", "These runs were for 5 cuts of its faces together."]}}